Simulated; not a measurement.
{"formula": "YHfCu4", "space_group": "P4/mmm", "property": "plasma frequency and Fermi velocity", "method": {"name": "r²SCAN", "program": "The DFT code and BoltzTraP2 26.3.1", "known_error": "In our tests on 28 metals, its plasma frequencies missed the measured ones by 13% in the median and were mostly too high, most of all in the magnets Fe and FeSn, at 1.7 and 2.6 times the measured."}, "notes": ["BoltzTraP2 interpolated the bands from 484 irreducible k-points. The sums over the Fermi surface are at 300 K, without spin–orbit coupling. The plasma frequency is Drude's, unscreened. All electrons are taken to have one mean free path λ, which isn't calculated. Correlations that make electrons heavier are left out."], "structure": {"cell": {"a": 3.351, "c": 8.598}, "sites": [["Y", "1a", 0, 0, 0], ["Hf", "1d", 0.5, 0.5, 0.5], ["Cu", "2g", 0, 0, 0.336], ["Cu", "2h", 0.5, 0.5, 0.1949]], "relaxed_in": "r²SCAN", "starting_structure": "a calculated one from the Open Quantum Materials Database"}, "values": {"plasma_frequency_eV": 3.69, "rms_fermi_velocity_1e5_m_per_s": 4.97, "resistivity_times_mean_free_path_1e-16_ohm_m2": 19.4, "lowest_plasma_frequency_eV": 2.19, "highest_plasma_frequency_eV": 4.25, "resistivity_times_mean_free_path_along_best_axis_1e-16_ohm_m2": 14.5, "resistivity_times_mean_free_path_along_worst_axis_1e-16_ohm_m2": 59.4}, "ground_state": {"method": "r²SCAN", "program": "dft", "energy_above_hull_meV_per_atom": 85, "magnetic_order": "none"}, "notes_on_the_results": {"notes": ["The plasma frequency is 4.25 eV in the ab plane and 2.19 along c, with a root mean square of 3.69. On their own k-mesh, these sums have 0.34 states per eV and atom at the Fermi level.", "The resistivity times λ is 14.5 × 10⁻¹⁶ Ω m² in the ab plane and 59.4 along c, with a harmonic mean of 19.4."]}, "run_times": {"this_property": ["r²SCAN single point with band energies, 4 runs (6 atoms, 432 k-points): from 11 s (bands at 90 k-points) to 41 s (bands at 320 k-points) on 4 vCPUs (Intel Xeon), summing to 1.9 min.", "r²SCAN single point with band energies (6 atoms, 432 k-points, bands at 484 k-points): 12 s on 16 vCPUs (Intel Xeon).", "BoltzTraP2, band interpolation and Boltzmann transport, 3 runs (6 atoms, 3 bands): from 3 s (90 irreducible k-points) to 6 s (484 irreducible k-points) on 4 vCPUs (AMD EPYC), summing to 12 s.", "Together these used 12 vCPU-minutes."]}}